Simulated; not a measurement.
{"formula": "Pd2Si", "space_group": "P-62m", "property": "dilute substitutional solute", "of": {"solute": "Cu"}, "method": {"name": "r²SCAN supercell, relaxed in a fixed cell and corrected for its strain", "program": "dft", "known_error": "In pure non-magnetic metals, plain r²SCAN missed 22 measured heats of solution by 0.13 eV on average and up to 0.5, 32 changes of volume by 0.6 Å³ and up to 3.8, with transition metals' the worst, and 18 bindings with a vacancy by 0.07 eV and up to 0.2, and all three heats at saturation were 0.3 to 0.7 eV too high; no compound was checked."}, "notes": ["One atom of Cu took the place of one of Pd or Si in a supercell of 54 atoms that repeats every 9.5 Å, and the atoms were relaxed in the fixed cell. Each of four unlike sites was calculated.", "An element's sites are numbered in the order in which the structure lists them."], "values": {"heat_of_solution_from_its_element_eV": null, "heat_of_solution_at_saturation_eV": null, "change_of_volume_Å3_per_solute_atom": null}, "structure": {"cell": {"a": 6.463, "c": 3.51}, "sites": [["Pd", "3f", 0.3937, 0, 0], ["Pd", "3g", 0.7355, 0, 0.5], ["Si", "1a", 0, 0, 0], ["Si", "2d", "1/3", "2/3", 0.5]], "relaxed_in": "r²SCAN", "starting_structure": "a measured one from the Crystallography Open Database"}, "ground_state": {"method": "r²SCAN", "program": "dft", "energy_above_hull_meV_per_atom": 0, "magnetic_order": "none"}, "notes_on_the_results": {"notes": ["With the Cu on Si2, a check fails. Of the 18 atoms over 5.1 Å away, it moves 1 by more than the 0.5 Å that is allowed. The largest such move is Si's 0.55 Å, so the supercell may be too small for it, or the crystal unstable. So the numbers below are only as calculated, and none counts as a value.", "Its heat of solution on Pd2 is −0.14 eV, counted from fcc Cu (space group Fm-3m), so dissolving it gives off heat. That is for the growth of the host that favours the solute most, with a chemical potential, counted from the element at 0 K, of −1.02 eV for Pd, in equilibrium with elemental Si. The heat would be −0.11 eV on Pd1, 0.11 eV on Si2 and 1.17 eV on Si1, in the growth that favours each. So those differences needn't be site preferences. The Cu prefers the site of Pd2 to that of Si2 by 1.53 eV where the host is grown poorest in Pd, and the site of Si2 to that of Pd2 by 0.39 eV where it is poorest in Si. At saturation the heat on Pd2 is −0.04 eV, with chemical potentials, counted from the elements at 0 K, of −0.10 eV for Cu and −1.02 eV for Pd, in equilibrium with elemental Si and solid Cu₄Si from our own calculations. That heat depends on how stable solid Cu₄Si really is, for which only a predicted structure was used. With little or no cost even then, it may dissolve far beyond the dilute limit, or form a compound that isn't listed.", "With the Cu on Pd2, relaxing moves the nearest atoms: 4 Si by 0.01 Å outwards; 6 Pd by 0.12 Å inwards on average. The Cu ends 0.02 Å off the site, and as nearest neighbours has 4 Si at 2.44 Å and 8 Pd at 2.72 to 2.90 Å. By the cell's stress and the host's bulk modulus, each atom of Cu would shrink the crystal by 2.2 Å³, or 15% of a mean atom's volume. The Cu has next to no moment.", "On Pd1 the Cu would change the volume by −1.5 Å³, and has 5 Si at 2.55 to 2.72 Å and 6 Pd at 2.73 to 2.78 Å. On Si1 it would change the volume by +1.6 Å³, and has 9 Pd at 2.51 to 2.61 Å.", "No site between the atoms was calculated. Each cell was relaxed again after the Cu had been pushed 0.3 Å off its place, so that no symmetry could hold it. That gained no more than 0.02 eV. A lower form may still have been missed. Zero-point motion and the entropy of vibrations are left out."]}, "run_times": {"this_property": ["Choice of a supercell: 2 s on 16 vCPUs (AMD EPYC).", "r²SCAN single point, 3 runs (9 atoms, 1,458 k-points): 24 to 33 s each on 4 vCPUs, summing to 87 s.", "r²SCAN single point, 8 runs (54 atoms): from 44 s (3×3×3 k-mesh, spin-polarised) to 4.8 min (243 k-points) on 16 vCPUs (AMD EPYC), summing to 18 min.", "r²SCAN relaxation in a fixed cell, 12 runs (54 atoms, 3×3×3 k-mesh): from 46 s (4 steps) to 2.2 min (8 steps) on 16 vCPUs (AMD EPYC), summing to 16 min.", "Together these used 9.1 vCPU-hours.", "Its runs, timed or not, include those on the perfect crystal, but not any shared ones behind its elements' energies and its competing phases."]}}